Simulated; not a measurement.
{"formula": "ScAu2Al", "space_group": "Fm-3m", "property": "phonon spectrum", "method": {"name": "harmonic phonons by finite displacements in r²SCAN", "program": "The DFT code for the forces and phonopy 4.13 for the interpolation, with our own scripts for the force constants and sums", "known_error": "In our tests on crystals that r²SCAN makes metals without moments, the entropy at 298 K was typically 2% from the measured one and at worst 13% too low (13 crystals), the highest optical frequency at Γ, without any longitudinal shift, typically 4% and at worst 14% (14), and the zone's boundary wasn't tested."}, "notes": ["The force constants are from frozen waves at 6 distinct wavevectors, on a superlattice that is at least 13 Å across.", "The electrons are smeared by 0.15 eV, which weakens any anomaly that comes from the Fermi surface.", "The sums over the modes are given whether or not the crystal survives to each temperature, and leave out anharmonicity, thermal expansion and the electrons' part.", "The k-points can move a metal's low modes far: in our tests a denser mesh raised one by half in one metal, and made a large imaginary one real in another.", "An instability that the Fermi surface causes between the calculated wavevectors could be missed, as could a weak one to a uniform strain.", "The Debye temperature is that of a Debye spectrum with the same mean frequency, and can lie far from the usual one, which rests on the sound waves.", "The dispersion's lines are in the reciprocal axes of the conventional cell, and run from Γ up to the wave that doubles the primitive cell. A point with * is interpolated, which is least sure for the lowest branches, and can make a real mode imaginary.", "The values leave out spin–orbit coupling."], "structure": {"cell": {"a": 6.549}, "sites": [["Sc", "4a", 0, 0, 0], ["Au", "8c", 0.25, 0.25, 0.25], ["Al", "4b", 0.5, 0.5, 0.5]], "relaxed_in": "r²SCAN", "starting_structure": "a calculated one from the Materials Project"}, "values": {"has_imaginary_modes": false, "highest_frequency_cm-1": 264, "optical_frequencies_at_gamma_cm-1": [61, 61, 61, 158, 158, 158, 236, 236, 236], "frequencies_at_zone_boundary_cm-1": {"X": [21, 21, 32, 57, 57, 78, 166, 191, 191, 247, 247, 264], "L": [39, 39, 51, 58, 65, 65, 197, 197, 218, 225, 225, 230]}, "dispersion_cm-1": {"(ζ, 0, 0)": {"ζ = 0": [0, 0, 0, 61, 61, 61, 158, 158, 158, 236, 236, 236], "ζ = 1/4*": [15, 15, 43, 62, 62, 64, 163, 163, 175, 226, 237, 237], "ζ = 1/2": [18, 18, 61, 62, 62, 68, 176, 176, 193, 223, 241, 241], "ζ = 3/4*": [19, 19, 46, 60, 60, 77, 174, 187, 187, 245, 245, 253], "ζ = 1": [21, 21, 32, 57, 57, 78, 166, 191, 191, 247, 247, 264]}, "(ζ, ζ, 0)": {"ζ = 0": [0, 0, 0, 61, 61, 61, 158, 158, 158, 236, 236, 236], "ζ = 1/4*": [21, 24, 44, 61, 66, 67, 167, 172, 186, 225, 231, 239], "ζ = 1/2": [27, 32, 38, 58, 68, 72, 177, 197, 202, 224, 235, 248], "ζ = 3/4*": [26, 34, 36, 49, 61, 70, 172, 193, 196, 236, 246, 258], "ζ = 1": [21, 21, 32, 57, 57, 78, 166, 191, 191, 247, 247, 264]}, "(ζ, ζ, ζ)": {"ζ = 0": [0, 0, 0, 61, 61, 61, 158, 158, 158, 236, 236, 236], "ζ = 1/8*": [16, 16, 35, 62, 63, 63, 163, 163, 169, 232, 235, 235], "ζ = 1/4*": [28, 28, 42, 65, 65, 68, 176, 176, 194, 227, 233, 233], "ζ = 3/8*": [36, 36, 44, 66, 66, 66, 190, 190, 213, 228, 228, 228], "ζ = 1/2": [39, 39, 51, 58, 65, 65, 197, 197, 218, 225, 225, 230]}}, "density_of_states": {"bin_width_cm-1": 20, "percent_of_modes": [1, 17, 15, 17, 0, 0, 0, 0, 6, 14, 4, 13, 11, 0]}, "mean_frequency_cm-1": 131, "mean_frequency_by_element_cm-1": {"Sc": 213, "Au": 55, "Al": 200}, "debye_temperature_of_the_mean_frequency_K": 251, "widest_gap_cm-1": 80, "branch_groups": [{"branches": 6, "range_cm-1": [0, 78], "kinetic_energy_percent": {"Au": 96}}, {"branches": 6, "range_cm-1": [158, 264], "kinetic_energy_percent": {"Al": 49, "Sc": 47}}], "zero_point_energy_meV_per_atom": 24.3, "vibrational_free_energy_meV_per_atom": {"50 K": 22, "100 K": 14, "200 K": -16, "298 K": -56, "600 K": -225, "1000 K": -507}, "vibrational_entropy_J_per_K_mol_atoms": {"50 K": 10.6, "100 K": 20.8, "200 K": 35.0, "298 K": 44.3, "600 K": 61.4, "1000 K": 74.0}, "isochoric_heat_capacity_J_per_K_mol_atoms": {"50 K": 11.7, "100 K": 18.0, "200 K": 22.6, "298 K": 23.8, "600 K": 24.7, "1000 K": 24.8}, "isochoric_specific_heat_at_298_K_J_per_g_K": 0.205, "mean_on_site_force_constant_N_per_m": {"Sc": 127, "Au": 50, "Al": 65}, "rms_displacement_along_one_axis_at_298_K_Å": {"Sc": 0.123, "Au": 0.155, "Al": 0.105}, "rms_displacement_along_one_axis_at_0_K_Å": {"Sc": 0.048, "Au": 0.045, "Al": 0.058}}, "ground_state": {"method": "r²SCAN", "program": "dft", "energy_above_hull_meV_per_atom": 30, "magnetic_order": "none"}, "notes_on_the_results": {"notes": ["The zone's boundary is listed only where a wave doubles the cell. The softest mode there has 93% of its kinetic energy on Au, and moves the atoms mostly across the wavevector. Au moves furthest."]}, "run_times": {"this_property": ["r²SCAN single point (4 atoms, 3,456 k-points): 10 s on 4 vCPUs (AMD EPYC).", "r²SCAN single point, 11 runs: from 23 s (4 atoms, 3,456 k-points) to 2.1 min (16 atoms, 864 k-points) on 16 vCPUs (AMD EPYC), summing to 14 min.", "phonopy, phonon spectrum and thermal properties from given force constants (4 atoms): 1 s on 4 vCPUs (AMD EPYC).", "phonopy, phonon density of states from given force constants (4 atoms): 2 s on 4 vCPUs (AMD EPYC).", "phonopy, phonon dispersion from given force constants (4 atoms): 1 s on 4 vCPUs (AMD EPYC).", "Together these used 3.7 vCPU-hours."]}}